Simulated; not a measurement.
{"formula": "Rb2PbSi3O9", "space_group": "P6_3/m", "property": "electric field gradients and quadrupole couplings", "method": {"name": "r²SCAN", "program": "dft", "known_error": "In our tests on 74 crystals, 83 quadrupole couplings of various elements lay typically 10% from the measured ones, and within 25% four times in five, though small ones can be far off."}, "notes": ["The gradients are for atoms at rest. Vzz is the tensor's principal value of largest size. A coupling is the size of eQVzz/h, for the isotope's tabulated quadrupole moment Q (Stone, IAEA, INDC(NDS)-0833, 2021). A site's number counts its element's sites in the structure's order.", "Spin–orbit coupling is left out, which can move the gradients at and beside Pb. In our tests it moved some heavy elements' by next to nothing, and Bi's in Bi₂Se₃ by over half.", "We haven't compared a gradient at Pb with measurement, so the known error doesn't cover it.", "The remaining notes are on the crystal's structure and ground state.", "The gap in r²SCAN is typically 20 to 30% too narrow, by our tests."], "caution": "Some of these results are doubtful; see the notes after them.", "values": {"sites": {"Rb": {"Vzz_1e21_V_per_m2": 7.2, "asymmetry": 0.0, "Vzz_axis": "along c", "isotope": "87Rb", "quadrupole_coupling_size_MHz": 23.2, "highest_NQR_line_MHz": 11.6}, "Pb": {"Vzz_1e21_V_per_m2": -2.67, "asymmetry": 0.0}, "Si": {"Vzz_1e21_V_per_m2": 3.27, "asymmetry": 0.81}, "O1": {"Vzz_1e21_V_per_m2": 7.94, "asymmetry": 0.35, "isotope": "17O", "quadrupole_coupling_size_MHz": 4.91, "highest_NQR_line_MHz": 1.44}, "O2": {"Vzz_1e21_V_per_m2": 8.47, "asymmetry": 0.39, "isotope": "17O", "quadrupole_coupling_size_MHz": 5.24, "highest_NQR_line_MHz": 1.53}}}, "structure": {"cell": {"a": 7.096, "c": 10.231}, "sites": [["Rb", "4f", "1/3", "2/3", 0.0584], ["Pb", "2b", 0, 0, 0], ["Si", "6h", 0.3892, 0.1348, 0.25], ["O", "6h", 0.4936, 0.4005, 0.25], ["O", "12i", 0.0278, 0.7634, 0.6158]], "relaxed_in": "r²SCAN", "starting_structure": "a guess, made by putting other elements into another crystal's structure, and relaxing or resizing it with learned potentials"}, "ground_state": {"method": "r²SCAN", "program": "dft", "energy_above_hull_meV_per_atom": 0, "magnetic_order": "none"}, "notes_on_the_results": {"notes": ["Where the asymmetry is near 1, Vzz's sign and axis say little."]}, "run_times": {"this_property": ["r²SCAN single point with electric field gradients (30 atoms, 108 k-points): 11 s on 16 vCPUs (Intel Xeon)."]}}